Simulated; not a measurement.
{"formula": "TiCo6Ge6", "space_group": "P6/mmm", "property": "Bader charges", "method": {"name": "r²SCAN, with Bader's analysis of the density", "program": "our DFT code", "known_error": "In our tests on over 100 crystals, our DFT code's and VASP's mean charges of an element differed by 0.01 e in the median, and by about 0.3 e at most, in perchlorates, where our DFT code's match a calculation with all the electrons."}, "notes": ["Sites are numbered by element in the order of the structure's list, and are given only where an element's atoms differ by 0.05 e or more.", "A Bader charge is not an oxidation state: in a salt it's usually smaller, and in an alloy it also counts how the atoms share the space.", "Our own script averages the atoms' charges, and gives any maximum of the density on a bond between two like atoms of a non-metal or metalloid to those atoms.", "Electrons between the atoms, as in an electride, count as an atom's unless the density has a maximum there.", "The remaining notes are on the crystal's structure and ground state.", "r²SCAN puts the magnetic metals Cr, Fe and Co too low in energy beside many of their compounds, so one that has been made can seem unstable, most of all where that element is among its competing phases.", "r²SCAN can give a metal moments that are too large, or that the real one lacks, and can choose the wrong order."], "caution": "The crystal's structure or ground state is in some doubt; see the notes after the results.", "values": {"mean_charges_e": {"Ti": 1.41, "Co": -0.19, "Ge": -0.05}, "charges_of_unlike_sites_e": {"Ge1": -0.26, "Ge2": 0.19, "Ge3": -0.07}, "mean_basin_volumes_Å3": {"Ti": 10.4, "Co": 11.1, "Ge": 14.4}}, "structure": {"cell": {"a": 4.973, "c": 7.639}, "sites": [["Ti", "1a", 0, 0, 0], ["Co", "6i", 0.5, 0, 0.2489], ["Ge", "2c", "1/3", "2/3", 0], ["Ge", "2d", "1/3", "2/3", 0.5], ["Ge", "2e", 0, 0, 0.335]], "relaxed_in": "r²SCAN", "starting_structure": "a calculated one from the Materials Project"}, "ground_state": {"method": "r²SCAN", "program": "our DFT code", "energy_above_hull_meV_per_atom": 76, "magnetic_order": "antiferromagnetic", "kind_of_order_is_decided_in_this_method": false}, "notes_on_the_results": {"notes": ["The remaining notes are on the crystal's structure and ground state.", "The magnetic order is undecided, since the lowest states are too close to rank with confidence."]}, "run_times": {"this_property": ["Our DFT code, r²SCAN single point with Bader charges (26 atoms, 400 k-points, spin-polarised): 66 s on 16 vCPUs (AMD EPYC)."]}}